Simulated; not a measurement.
{"formula": "CrW3(PO4)6", "space_group": "P1", "property": "surface energy and band edges", "of": {"face": "(1 0 0)", "terminations": ["PO, with O at 0.21 Å and O at 0.67 Å beneath it as cut", "2 O, with PO at 0.23 Å and O at 0.38 Å beneath it as cut"]}, "method": {"name": "r²SCAN+U (U = 1 eV on Cr and 3 eV on W) on a slab", "program": "dft"}, "notes": ["The cut breaks 4.6 P–O (1.53 to 1.55 Å), 3.0 Cr–O (1.96 to 1.98 Å) and 1.5 W–O (1.89 Å) bonds per nm², for the two new faces together.", "The slab's two sides differ, so its energy and stress are their means, and any pair of numbers is in the order of the terminations.", "With a U, the d or f electrons at a face may have several states, and no other was sought.", "The slab is bare and stoichiometric. A learned potential (PET-OMat) chose its cut.", "The values leave out spin–orbit coupling.", "The remaining notes are on the crystal's structure and ground state.", "The gap in r²SCAN+U may be too narrow, but a U on Mo or W can also open a gap in a crystal that is really a metal.", "The magnetic orders were compared without spin–orbit coupling, which is strong on W, and can change which is lowest.", "r²SCAN+U can choose the wrong magnetic order, or give one to a crystal that really has none.", "With a U, an order of the d orbitals can distort a crystal far more than it really does."], "caution": "Some of these results are doubtful; see the notes after them.", "values": {"mean_surface_energy_J_per_m2": null, "ionisation_energy_eV": null, "electron_affinity_eV": null}, "structure": {"cell": {"a": 8.52, "b": 8.533, "c": 8.801, "alpha": 118.65, "beta": 90.06, "gamma": 119.77}, "sites": [["Cr", "1a", 0, 0, 0], ["W", "1a", 0.2103, 0.4232, 0.6429], ["W", "1a", 0.5, 0.9943, 0.4913], ["W", "1a", 0.7097, 0.4153, 0.1318], ["P", "1a", 0.1105, 0.4858, 0.3058], ["P", "1a", 0.3132, 0.2016, 0.8145], ["P", "1a", 0.3817, 0.2027, 0.3092], ["P", "1a", 0.6095, 0.9272, 0.8234], ["P", "1a", 0.8245, 0.9279, 0.3133], ["P", "1a", 0.8854, 0.4957, 0.8136], ["O", "1a", 0.0776, 0.5221, 0.7887], ["O", "1a", 0.1158, 0.3121, 0.1468], ["O", "1a", 0.139, 0.4957, 0.482], ["O", "1a", 0.1559, 0.0403, 0.8404], ["O", "1a", 0.2063, 0.0401, 0.148], ["O", "1a", 0.2618, 0.7043, 0.3382], ["O", "1a", 0.2823, 0.3613, 0.8091], ["O", "1a", 0.3454, 0.3297, 0.486], ["O", "1a", 0.3513, 0.0865, 0.6384], ["O", "1a", 0.4457, 0.0781, 0.3436], ["O", "1a", 0.4509, 0.7095, 0.7894], ["O", "1a", 0.5037, 0.3524, 0.9763], ["O", "1a", 0.5515, 0.3752, 0.2939], ["O", "1a", 0.5572, 0.9273, 0.6521], ["O", "1a", 0.5962, 0.0983, 0.9869], ["O", "1a", 0.6295, 0.8829, 0.3362], ["O", "1a", 0.7349, 0.2897, 0.6324], ["O", "1a", 0.7999, 0.9624, 0.845], ["O", "1a", 0.82, 0.7292, 0.2729], ["O", "1a", 0.8491, 0.9675, 0.1635], ["O", "1a", 0.8594, 0.4508, 0.9636], ["O", "1a", 0.8855, 0.6847, 0.8494], ["O", "1a", 0.9148, 0.4582, 0.2689], ["O", "1a", 0.9809, 0.1212, 0.4985]], "relaxed_in": "r²SCAN+U (U = 1 eV on Cr and 3 eV on W)", "starting_structure": "a calculated one from the Materials Project", "slab": {"atoms": 204, "thickness_A": 21.1, "surface_cell": {"a": 8.8, "b": 14.99, "gamma": 92.4}}}, "ground_state": {"method": "r²SCAN+U", "program": "dft", "energy_above_hull_meV_per_atom": 4, "magnetic_order": "ferrimagnetic", "kind_of_order_is_decided_in_this_method": false}, "notes_on_the_results": {"notes": ["Those differ slightly, which adds to the error of any difference between the runs, and can by itself fail a check.", "As cut, the slab has an electric field inside, from a polar cut or from charge that passes between its sides, and it wasn't relaxed. Another termination of this face needn't have one. Such a field tilts a slab's levels, and makes its energy depend on its thickness. So its figures are unreliable, and none is given as a value.", "The remaining notes are on the crystal's structure and ground state.", "The crystal's relaxation began in space group R3 with 34 atoms in the primitive cell, and didn't keep that symmetry.", "The magnetic order is undecided, since the lowest states are too close to rank with confidence."], "on_the_method": {"known_error": "None applies, since it gives no value."}}, "run_times": {"this_property": ["The learned potential PET-OMat, first guess at the structure, which DFT may not use (68 atoms): 19 s on 4 vCPUs (Intel Xeon).", "The learned potential PET-OMat, screening and relaxations of candidate slabs, 9 runs: from 11 s (at most 96 atoms) to 17 min (at most 200 atoms, 6 faces) on 16 vCPUs (AMD EPYC), summing to 52 min.", "r²SCAN+U single point, 17 runs (spin-polarised): from 49 s (68 atoms, 18 k-points) to 39 min (204 atoms, 6 k-points, cell with vacuum) on 16 vCPUs (Intel Xeon), summing to 3.9 h.", "r²SCAN+U single point, 11 runs (spin-polarised): from 4.0 min (68 atoms, 252 k-points) to 1.7 h (204 atoms, 28 k-points, cell with vacuum) on 32 vCPUs, summing to 7.5 h.", "r²SCAN+U relaxation in a fixed cell, 6 runs (spin-polarised): from 4.9 min (68 atoms, 24 k-points, 8 steps) to 15 min (68 atoms, 25 k-points, cell with vacuum, 7 steps) on 16 vCPUs (Intel Xeon), summing to 60 min.", "r²SCAN+U relaxation in a fixed cell, 2 runs (spin-polarised): 23 min (68 atoms, 245 k-points, 10 steps) and 54 min (136 atoms, 25 k-points, cell with vacuum, 17 steps) on 32 vCPUs (Intel Xeon).", "r²SCAN+U single point, out of memory (204 atoms, 28 k-points, spin-polarised, cell with vacuum): 1.8 min on 32 vCPUs (Intel Xeon).", "r²SCAN+U single point (136 atoms, 9 k-points, spin-polarised, cell with vacuum): 59 min on 32 vCPUs (Intel Xeon).", "r²SCAN+U single point with band energies (136 atoms, 49 k-points, bands at 20 k-points, spin-polarised, cell with vacuum): 18 min on 32 vCPUs (Intel Xeon).", "r²SCAN+U single point with band energies (34 atoms, 3×3×3 k-mesh, bands at 1 k-point, spin-polarised): 43 s on 16 vCPUs (Intel Xeon).", "HSE06 single point with band energies, 2 runs (34 atoms, 3×3×3 k-mesh, bands at 2 k-points, spin-polarised): 2.2 to 3.3 min each on 32 vCPUs (Intel Xeon).", "PBEsol+U single point, 2 runs (34 atoms, 8 k-points, spin-polarised): 26 to 28 s each on 4 vCPUs (Intel Xeon 6975P-C).", "PBEsol+U search for the lowest filling of the orbitals (34 atoms, 8 k-points, spin-polarised, light settings): 34 s on 16 vCPUs (AMD EPYC).", "HSE06 single point, unfinished (68 atoms, 9 k-points, spin-polarised, cell with vacuum): 20 h on 16 vCPUs (Intel Xeon).", "Together these used 737 vCPU-hours.", "These runs were for 8 cuts of its faces together."]}}